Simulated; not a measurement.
{"formula": "Zr2Cr4Si5", "space_group": "Ibam", "property": "electron–phonon coupling and superconductivity", "method": {"name": "An attempt at harmonic phonons and their coupling to the electrons by linear response in r²SCAN, without spin–orbit coupling, and then at the isotropic Eliashberg equations, with an assumed μ* of 0.13, the conventional value (arXiv:cond-mat/9604124), which we take at the phonons' root mean square energy", "program": "dft", "known_error": "In our tests on 39 superconductors it gave 0.3 to 5.5 times the measured transition temperature, and typically 1.3 times, on 20 its λ was typically 1.5 times the value inferred from experiment, and a few metals that hardly superconduct, or don't, got transitions of up to 12 K."}, "notes": ["In our test, V and two compounds of Ni got three to five times their measured transitions, and other crystals that are rich in V, Cr or Ni may too.", "The remaining notes are on the crystal's structure and ground state.", "r²SCAN puts the magnetic metals Cr, Fe and Co too low in energy beside many of their compounds, so one that has been made can seem unstable, most of all where that element is among its competing phases.", "r²SCAN can give a metal moments that are too large, or that the real one lacks, and can choose the wrong order."], "caution": "Some of these results are doubtful; see the notes after them.", "values": {"electron_phonon_coupling_lambda": null, "superconducting_temperature_K": null}, "structure": {"cell": {"a": 7.671, "b": 16.182, "c": 4.983}, "sites": [["Zr", "8j", 0.1226, 0.1416, 0], ["Cr", "8g", 0, 0.3098, 0.25], ["Cr", "8j", 0.2456, 0.4391, 0], ["Si", "4a", 0, 0, 0.25], ["Si", "8j", 0.0744, 0.5633, 0], ["Si", "8j", 0.2062, 0.7882, 0]], "relaxed_in": "r²SCAN", "starting_structure": "a measured one from the Crystallography Open Database"}, "ground_state": {"method": "r²SCAN", "program": "dft", "energy_above_hull_meV_per_atom": 18, "magnetic_order": "antiferromagnetic"}, "notes_on_the_results": {"notes": ["No value is given. The ground state has moments, which a run in PBEsol didn't keep, and this calculation is of the crystal without them.", "The run's numbers follow all the same. They may be far off.", "The DFT code relaxed the crystal again in r²SCAN, where its volume is 3.5% smaller. Linear response gave its harmonic phonons and their coupling to the electrons, on a mesh that stands for a supercell 15 Å wide. The electrons' smearing of 0.4 eV, with which the phonons were calculated, can hide a weak charge-density wave. For the sums over the Fermi surface, the phonons and their coupling were interpolated onto a much denser mesh.", "Coupling: λ = 0.34, with 0.54 states per eV per atom at r²SCAN's Fermi level. The phonons that couple have a logarithmic mean of 25.4 meV and a root mean square of 28.8 meV, so λ⟨ω²⟩ = 284 meV². That product goes inversely as the mass of the atoms that move, so it weighs light atoms most, and compares the strength of scattering only between crystals of like masses. The highest phonon is 66.1 meV.", "Phonons under 25.3 meV give half of λ. By wavevector, the 43% of the zone that couples most strongly gives half. The three lowest of the 66 branches give 8%. By the atoms that move, Zr gives 0.09, Cr gives 0.16 and Si gives 0.10.", "Transition: the isotropic Eliashberg equations give 0.11 K with an assumed repulsion of μ* = 0.13 at the phonons' root mean square energy, 0.41 K with 0.10 and none down to 0.1 K with 0.16. McMillan's formula gives 0.13 K, and Allen and Dynes's 0.13 K.", "The anisotropic equations, which let the gap vary over the Fermi surface as it can in a clean crystal, and follow the density of states away from the Fermi level, give 0.58 K. At a quarter of that temperature, the middle 90% of the states at the Fermi level have gaps of 0.015 to 0.110 meV, a spread of 173% of their mean. With a transition under 1 K, that spread is unsure, and isn't among the values.", "The coupling makes the electrons 1 + λ = 1.34 times as heavy, and with that their heat capacity over the temperature is γ = 18.95 mJ/(mol K²) per formula unit. The bands alone give a plasma energy of E = 2.1 eV and a Fermi speed of v = 0.20 × 10⁶ m/s, in the mean over directions. Without defects, the London penetration depth is then ħc√(1 + λ)/E = 111 nm. Mitrović's fit gives a superconducting gap of Δ = 0.0175 meV for the isotropic transition, and so a coherence length of ħv/(πΔ(1 + λ)) = 1800 nm.", "With an eighth of the points on the mesh for the Fermi surface, λ comes out 1% higher, and the transition within 0.1 K. The density of states on the mesh for the Fermi surface is 4% below the converged one, so λ is probably about as much too low. The figure that is given for the states at the Fermi level is the converged one, and not the mesh's. The phonons' own mesh wasn't refined. The phonons were calculated directly at none of the wavevectors that would double the primitive cell, so an instability there could be missed.", "The remaining notes are on the crystal's structure and ground state.", "In its magnetic order, a distortion shifts atoms by up to 0.03 Å, which is averaged out in the structure that is given."]}, "run_times": {"this_property": ["r²SCAN single point (22 atoms, 36 k-points): 15 s on 4 vCPUs (Intel Xeon).", "r²SCAN single point (22 atoms, 320 k-points): 13 s on 16 vCPUs (Intel Xeon).", "r²SCAN relaxation (22 atoms, 135 k-points, 6 steps): 11 s on 16 vCPUs (AMD EPYC).", "r²SCAN DFPT electron–phonon coupling with its ground state, Boltzmann resistivity and Eliashberg equations (22 atoms, 72 k-points, 9-point q-mesh, 1,944-point fine k- and q-mesh): 2.9 h on 60 vCPUs (Intel Xeon).", "Together these used 175 vCPU-hours."]}}